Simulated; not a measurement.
{"material": "amorphous Ga₀.₅Si₀.₅O₁.₅N₀.₁₇ on 4H-SiC", "family": "amorphous insulators on GaN and silicon carbide", "design": {"channel": "4H-SiC", "host": "Si", "guest": "Ga", "share": 0.5, "nitrogen": 0.1}, "what": "one periodic stack of amorphous Ga₀.₅Si₀.₅O₁.₅N₀.₁₇ and 4H-SiC(0001), with two interfaces", "formula": "Ga21C120H24N7O75Si141", "method": "Quenched from the melt with the learned potential PET-MAD, and partly relaxed in r²SCAN with the channel's inner planes held. The barriers use this stack's line-up, HSE06 edges for the channel, and dielectric-dependent PBE0 edges for the vibrating glass. The channel is two mirrored halves, whose backs are capped with hydrogen and face each other across a gap.", "check_against_measurements": {"summary": "Barriers for holes were compared with 18 photoemission values from three groups, mostly of simple oxides on GaN. A change of insulator within one group's values was 0.63 eV off, against 1.03 eV for predicting no change, but among the metal oxides alone it was hardly better than predicting no change. Barriers for electrons failed the same check (1.6 eV off, no better than no change), and oxynitrides, the interface's own dipole and the other properties are unchecked.", "properties": {"barrier for holes": {"bar": "missed, with an error in a change of 0.63 eV, where 0.5 was allowed and predicting no change gives 1.03", "least_change_taken_as_resolved": "0.65 eV"}}, "failed": {"barrier for electrons": "an error in a change of 1.63 eV, against a bar of 0.50 and 1.60 for predicting no change"}}, "known_limit": "Against 12 measured cases on GaN and SiC, ten of this method's conduction edges were within about 0.8 eV, as often high as low. MgO's was about 3 eV too low, and that of an oxide of Al and Ti 1.5 eV too high. So a change in the barrier for electrons between insulators was no better than predicting none.", "caveats": ["By our own rule, a cell is partly crystallised if its cations' strongest Bragg peak is over half a perfect crystal's. Glassy ones have 0.15 to 0.4 of it, and some lie between.", "The hybrid's gaps of these glasses can miss those of real films by about 2 eV either way. Silica's is 9.9 eV against a measured 8.9 (Afanas'ev and Stesmans, 2000), and MgO's barriers on GaN are 2.3 eV for holes and 0.1 for electrons, against a measured 1.2 and 2.8 (Supardan and colleagues, 2019)."], "against_photoemission": "This very pair wasn't compared. In the check's SiO₂ on 4H-SiC, the insulator's conduction edge over the channel's valence edge is 0.13 eV above one group's measured value, and the barrier for holes is 0.88 eV above one group's measured value. Nitrogen moves the valence edge, and this design may miss by another amount.", "quench_ps": 13.8, "partly_crystallised": false, "strongest_bragg_peak_of_the_cations": 0.301, "barriers_ev": {"electrons": 0.093, "holes": 3.121}, "r2scan_gap_at_one_k_point_ev": 0.834, "largest_force_left_ev_angstrom": 0.115, "structure_from_learned_potential": {"lattice_angstrom": [[9.228, 5.328, 0.0], [-9.228, 5.328, 0.0], [0.0, 0.0, 45.898]], "sites_fractional": [["Si", 0.9997, 0.5042, 0.5973], ["Si", 0.1711, 0.8407, 0.597], ["Si", 0.9984, 0.0037, 0.5963], ["Si", 0.1671, 0.3368, 0.5978], ["Si", 0.3269, 0.6717, 0.598], ["Si", 0.3335, 0.166, 0.5959], ["Si", 0.4938, 0.4976, 0.5966], ["Si", 0.6586, 0.8303, 0.5973], ["Si", 0.4993, 0.0038, 0.5957], ["Si", 0.6654, 0.3368, 0.5971], ["Si", 0.8324, 0.6699, 0.595], ["Si", 0.833, 0.1692, 0.5977], ["C", 0.1633, 0.6703, 0.5833], ["C", 0.3336, 0.0021, 0.5813], ["C", 0.1659, 0.1686, 0.5837], ["C", 0.3307, 0.5041, 0.5839], ["C", 0.4973, 0.8345, 0.5837], ["C", 0.4982, 0.3344, 0.5831], ["C", 0.6627, 0.666, 0.5836], ["C", 0.8289, 0.9984, 0.5838], ["C", 0.6678, 0.1703, 0.5838], ["C", 0.8325, 0.5029, 0.583], ["C", 0.0008, 0.8374, 0.5838], ["C", 0.0003, 0.3363, 0.5841], ["Si", 0.1662, 0.6673, 0.5423], ["Si", 0.3333, 0.0001, 0.5414], ["Si", 0.1663, 0.167, 0.5422], ["Si", 0.3324, 0.5007, 0.5425], ["Si", 0.4995, 0.8333, 0.5423], ["Si", 0.4997, 0.3334, 0.5421], ["Si", 0.6655, 0.6662, 0.5421], ["Si", 0.8322, 0.9996, 0.5424], ["Si", 0.6671, 0.1675, 0.5424], ["Si", 0.8333, 0.5003, 0.542], ["Si", 0.0006, 0.8342, 0.5421], ["Si", 0.0003, 0.334, 0.5427], ["C", 0.1667, 0.5, 0.5286], ["C", 0.3333, 0.8333, 0.5286], ["C", 0.1667, 1.0, 0.5286], ["C", 0.3333, 0.3333, 0.5286], ["C", 0.5, 0.6667, 0.5286], ["C", 0.5, 0.1667, 0.5286], ["C", 0.6667, 0.5, 0.5286], ["C", 0.8333, 0.8333, 0.5286], ["C", 0.6667, 1.0, 0.5286], ["C", 0.8333, 0.3333, 0.5286], ["C", 0.0, 0.6667, 0.5286], ["C", 0.0, 0.1667, 0.5286], ["Si", 0.1667, 0.5, 0.4874], ["Si", 0.3333, 0.8333, 0.4874], ["Si", 0.1667, 1.0, 0.4874], ["Si", 0.3333, 0.3333, 0.4874], ["Si", 0.5, 0.6667, 0.4874], ["Si", 0.5, 0.1667, 0.4874], ["Si", 0.6667, 0.5, 0.4874], ["Si", 0.8333, 0.8333, 0.4874], ["Si", 0.6667, 1.0, 0.4874], ["Si", 0.8333, 0.3333, 0.4874], ["Si", 0.0, 0.6667, 0.4874], ["Si", 0.0, 0.1667, 0.4874], ["C", 0.1667, 0.6667, 0.4736], ["C", 0.3333, 0.0, 0.4736], ["C", 0.1667, 0.1667, 0.4736], ["C", 0.3333, 0.5, 0.4736], ["C", 0.5, 0.8333, 0.4736], ["C", 0.5, 0.3333, 0.4736], ["C", 0.6667, 0.6667, 0.4736], ["C", 0.8333, 0.0, 0.4736], ["C", 0.6667, 0.1667, 0.4736], ["C", 0.8333, 0.5, 0.4736], ["C", 0.0, 0.8333, 0.4736], ["C", 0.0, 0.3333, 0.4736], ["Si", 0.1667, 0.6667, 0.4325], ["Si", 0.3333, 0.0, 0.4325], ["Si", 0.1667, 0.1667, 0.4325], ["Si", 0.3333, 0.5, 0.4325], ["Si", 0.5, 0.8333, 0.4325], ["Si", 0.5, 0.3333, 0.4325], ["Si", 0.6667, 0.6667, 0.4325], ["Si", 0.8333, 0.0, 0.4325], ["Si", 0.6667, 0.1667, 0.4325], ["Si", 0.8333, 0.5, 0.4325], ["Si", 0.0, 0.8333, 0.4325], ["Si", 0.0, 0.3333, 0.4325], ["C", 1.0, 0.5, 0.4189], ["C", 0.1667, 0.8333, 0.4189], ["C", 0.0, 0.0, 0.4189], ["C", 0.1667, 0.3333, 0.4189], ["C", 0.3333, 0.6667, 0.4189], ["C", 0.3333, 0.1667, 0.4189], ["C", 0.5, 0.5, 0.4189], ["C", 0.6667, 0.8333, 0.4189], ["C", 0.5, 1.0, 0.4189], ["C", 0.6667, 0.3333, 0.4189], ["C", 0.8333, 0.6667, 0.4189], ["C", 0.8333, 0.1667, 0.4189], ["Si", 1.0, 0.5, 0.3776], ["Si", 0.1667, 0.8333, 0.3776], ["Si", 0.0, 0.0, 0.3776], ["Si", 0.1667, 0.3333, 0.3776], ["Si", 0.3333, 0.6667, 0.3776], ["Si", 0.3333, 0.1667, 0.3776], ["Si", 0.5, 0.5, 0.3776], ["Si", 0.6667, 0.8333, 0.3776], ["Si", 0.5, 1.0, 0.3776], ["Si", 0.6667, 0.3333, 0.3776], ["Si", 0.8333, 0.6667, 0.3776], ["Si", 0.8333, 0.1667, 0.3776], ["C", 0.1667, 0.6667, 0.3639], ["C", 0.3333, 0.0, 0.3639], ["C", 0.1667, 0.1667, 0.3639], ["C", 0.3333, 0.5, 0.3639], ["C", 0.5, 0.8333, 0.3639], ["C", 0.5, 0.3333, 0.3639], ["C", 0.6667, 0.6667, 0.3639], ["C", 0.8333, 0.0, 0.3639], ["C", 0.6667, 0.1667, 0.3639], ["C", 0.8333, 0.5, 0.3639], ["C", 0.0, 0.8333, 0.3639], ["C", 0.0, 0.3333, 0.3639], ["H", 0.1667, 0.6667, 0.3406], ["H", 0.3333, 0.0, 0.3406], ["H", 0.1667, 0.1667, 0.3406], ["H", 0.3333, 0.5, 0.3406], ["H", 0.5, 0.8333, 0.3406], ["H", 0.5, 0.3333, 0.3406], ["H", 0.6667, 0.6667, 0.3406], ["H", 0.8333, 0.0, 0.3406], ["H", 0.6667, 0.1667, 0.3406], ["H", 0.8333, 0.5, 0.3406], ["H", 0.0, 0.8333, 0.3406], ["H", 0.0, 0.3333, 0.3406], ["Si", 0.0061, 0.5035, 0.0003], ["Si", 0.1663, 0.8316, 0.9998], ["Si", 0.9986, 0.9973, 0.9998], ["Si", 0.1688, 0.3338, 0.9993], ["Si", 0.3345, 0.6694, 0.0001], ["Si", 0.3341, 0.1705, 0.9985], ["Si", 0.4998, 0.4996, 0.9989], ["Si", 0.6639, 0.8336, 0.9993], ["Si", 0.5009, 0.0045, 0.9985], ["Si", 0.6755, 0.3389, 0.9978], ["Si", 0.8341, 0.6648, 0.001], ["Si", 0.8349, 0.1654, 0.0001], ["C", 0.1699, 0.6686, 0.0149], ["C", 0.333, 0.0028, 0.0121], ["C", 0.1666, 0.1665, 0.0132], ["C", 0.3346, 0.5019, 0.0133], ["C", 0.5005, 0.8367, 0.0128], ["C", 0.5044, 0.3349, 0.0123], ["C", 0.6649, 0.6668, 0.0131], ["C", 0.8315, 0.9978, 0.0138], ["C", 0.6684, 0.1693, 0.0127], ["C", 0.8376, 0.5005, 0.0138], ["C", 0.0014, 0.8327, 0.0141], ["C", 0.0022, 0.334, 0.0129], ["Si", 0.1671, 0.667, 0.0553], ["Si", 0.3332, 0.0008, 0.0541], ["Si", 0.1667, 0.1666, 0.0545], ["Si", 0.3335, 0.5003, 0.0546], ["Si", 0.5002, 0.834, 0.0545], ["Si", 0.5011, 0.3336, 0.0541], ["Si", 0.6659, 0.6666, 0.0546], ["Si", 0.8327, 0.9992, 0.0547], ["Si", 0.6667, 0.1674, 0.0542], ["Si", 0.8339, 0.4997, 0.0548], ["Si", 0.0005, 0.8333, 0.0549], ["Si", 0.0007, 0.3334, 0.0545], ["C", 0.1667, 0.5, 0.0685], ["C", 0.3333, 0.8333, 0.0685], ["C", 0.1667, 1.0, 0.0685], ["C", 0.3333, 0.3333, 0.0685], ["C", 0.5, 0.6667, 0.0685], ["C", 0.5, 0.1667, 0.0685], ["C", 0.6667, 0.5, 0.0685], ["C", 0.8333, 0.8333, 0.0685], ["C", 0.6667, 1.0, 0.0685], ["C", 0.8333, 0.3333, 0.0685], ["C", 0.0, 0.6667, 0.0685], ["C", 0.0, 0.1667, 0.0685], ["Si", 0.1667, 0.5, 0.1097], ["Si", 0.3333, 0.8333, 0.1097], ["Si", 0.1667, 1.0, 0.1097], ["Si", 0.3333, 0.3333, 0.1097], ["Si", 0.5, 0.6667, 0.1097], ["Si", 0.5, 0.1667, 0.1097], ["Si", 0.6667, 0.5, 0.1097], ["Si", 0.8333, 0.8333, 0.1097], ["Si", 0.6667, 1.0, 0.1097], ["Si", 0.8333, 0.3333, 0.1097], ["Si", 0.0, 0.6667, 0.1097], ["Si", 0.0, 0.1667, 0.1097], ["C", 0.1667, 0.6667, 0.1235], ["C", 0.3333, 0.0, 0.1235], ["C", 0.1667, 0.1667, 0.1235], ["C", 0.3333, 0.5, 0.1235], ["C", 0.5, 0.8333, 0.1235], ["C", 0.5, 0.3333, 0.1235], ["C", 0.6667, 0.6667, 0.1235], ["C", 0.8333, 0.0, 0.1235], ["C", 0.6667, 0.1667, 0.1235], ["C", 0.8333, 0.5, 0.1235], ["C", 0.0, 0.8333, 0.1235], ["C", 0.0, 0.3333, 0.1235], ["Si", 0.1667, 0.6667, 0.1646], ["Si", 0.3333, 0.0, 0.1646], ["Si", 0.1667, 0.1667, 0.1646], ["Si", 0.3333, 0.5, 0.1646], ["Si", 0.5, 0.8333, 0.1646], ["Si", 0.5, 0.3333, 0.1646], ["Si", 0.6667, 0.6667, 0.1646], ["Si", 0.8333, 0.0, 0.1646], ["Si", 0.6667, 0.1667, 0.1646], ["Si", 0.8333, 0.5, 0.1646], ["Si", 0.0, 0.8333, 0.1646], ["Si", 0.0, 0.3333, 0.1646], ["C", 1.0, 0.5, 0.1782], ["C", 0.1667, 0.8333, 0.1782], ["C", 0.0, 0.0, 0.1782], ["C", 0.1667, 0.3333, 0.1782], ["C", 0.3333, 0.6667, 0.1782], ["C", 0.3333, 0.1667, 0.1782], ["C", 0.5, 0.5, 0.1782], ["C", 0.6667, 0.8333, 0.1782], ["C", 0.5, 1.0, 0.1782], ["C", 0.6667, 0.3333, 0.1782], ["C", 0.8333, 0.6667, 0.1782], ["C", 0.8333, 0.1667, 0.1782], ["Si", 1.0, 0.5, 0.2194], ["Si", 0.1667, 0.8333, 0.2194], ["Si", 0.0, 0.0, 0.2194], ["Si", 0.1667, 0.3333, 0.2194], ["Si", 0.3333, 0.6667, 0.2194], ["Si", 0.3333, 0.1667, 0.2194], ["Si", 0.5, 0.5, 0.2194], ["Si", 0.6667, 0.8333, 0.2194], ["Si", 0.5, 1.0, 0.2194], ["Si", 0.6667, 0.3333, 0.2194], ["Si", 0.8333, 0.6667, 0.2194], ["Si", 0.8333, 0.1667, 0.2194], ["C", 0.1667, 0.6667, 0.2332], ["C", 0.3333, 0.0, 0.2332], ["C", 0.1667, 0.1667, 0.2332], ["C", 0.3333, 0.5, 0.2332], ["C", 0.5, 0.8333, 0.2332], ["C", 0.5, 0.3333, 0.2332], ["C", 0.6667, 0.6667, 0.2332], ["C", 0.8333, 0.0, 0.2332], ["C", 0.6667, 0.1667, 0.2332], ["C", 0.8333, 0.5, 0.2332], ["C", 0.0, 0.8333, 0.2332], ["C", 0.0, 0.3333, 0.2332], ["H", 0.1667, 0.6667, 0.2565], ["H", 0.3333, 0.0, 0.2565], ["H", 0.1667, 0.1667, 0.2565], ["H", 0.3333, 0.5, 0.2565], ["H", 0.5, 0.8333, 0.2565], ["H", 0.5, 0.3333, 0.2565], ["H", 0.6667, 0.6667, 0.2565], ["H", 0.8333, 0.0, 0.2565], ["H", 0.6667, 0.1667, 0.2565], ["H", 0.8333, 0.5, 0.2565], ["H", 0.0, 0.8333, 0.2565], ["H", 0.0, 0.3333, 0.2565], ["Ga", 0.6831, 0.0268, 0.7556], ["Si", 0.8926, 0.6804, 0.8927], ["O", 0.1186, 0.4252, 0.7737], ["N", 0.4033, 0.6059, 0.7697], ["Ga", 0.2333, 0.2272, 0.8855], ["Ga", 0.438, 0.9524, 0.7109], ["O", 0.5821, 0.7501, 0.9015], ["O", 0.5011, 0.0035, 0.9633], ["O", 0.6551, 0.8125, 0.634], ["O", 0.4487, 0.8112, 0.688], ["Si", 0.3324, 0.3383, 0.9489], ["O", 0.6159, 0.1099, 0.7259], ["O", 0.8245, 0.6584, 0.9661], ["O", 0.6016, 0.4883, 0.8006], ["O", 0.8652, 0.5622, 0.7818], ["O", 0.2476, 0.0175, 0.8152], ["O", 0.1974, 0.8725, 0.6324], ["O", 0.6688, 0.0374, 0.9196], ["O", 0.9829, 0.9797, 0.9649], ["Si", 0.2695, 0.471, 0.7912], ["O", 0.2654, 0.9001, 0.7303], ["O", 0.2904, 0.5129, 0.8244], ["O", 0.9586, 0.1472, 0.6904], ["O", 0.843, 0.9998, 0.7487], ["Ga", 0.1845, 0.1692, 0.8237], ["Si", 0.1167, 0.8242, 0.7127], ["O", 0.2829, 0.3162, 0.7886], ["Si", 0.6709, 0.2834, 0.7308], ["Si", 0.3579, 0.0618, 0.8444], ["Si", 0.7086, 0.7788, 0.8781], ["Ga", 0.7659, 0.6582, 0.704], ["O", 0.334, 0.2072, 0.8514], ["O", 0.4838, 0.8255, 0.8086], ["Ga", 0.2632, 0.6712, 0.6712], ["O", 0.3026, 0.9531, 0.8706], ["Ga", 0.5378, 0.8392, 0.9301], ["O", 0.5941, 0.7234, 0.8471], ["Ga", 0.7126, 0.6577, 0.8288], ["O", 0.7008, 0.3545, 0.9624], ["N", 0.9921, 0.0968, 0.8121], ["O", 0.4079, 0.3744, 0.7363], ["N", 0.8491, 0.9599, 0.8678], ["O", 0.8161, 0.5326, 0.9126], ["Si", 0.2371, 0.7864, 0.8887], ["Si", 0.3321, 0.4116, 0.6542], ["O", 0.1239, 0.0421, 0.8961], ["N", 0.7726, 0.6613, 0.8657], ["O", 0.5713, 0.5529, 0.6941], ["O", 0.1899, 0.3355, 0.9637], ["Ga", 0.5883, 0.6307, 0.7746], ["O", 0.3954, 0.8868, 0.9125], ["O", 0.8436, 0.3587, 0.727], ["O", 0.9875, 0.0038, 0.6333], ["O", 0.1284, 0.7185, 0.6871], ["O", 0.3405, 0.1516, 0.6314], ["Ga", 0.8304, 0.5059, 0.6479], ["Ga", 0.974, 0.5323, 0.7105], ["O", 0.5838, 0.3201, 0.7062], ["Ga", 0.5078, 0.0753, 0.9257], ["O", 0.3073, 0.1126, 0.7601], ["O", 0.8424, 0.5566, 0.6859], ["O", 0.1175, 0.4852, 0.7061], ["Ga", 0.4095, 0.6992, 0.8407], ["Si", 0.8837, 0.7068, 0.7662], ["Si", 0.348, 0.0139, 0.6461], ["O", 0.9933, 0.5145, 0.633], ["O", 0.0588, 0.7448, 0.8827], ["Ga", 0.8998, 0.9552, 0.7863], ["O", 0.1338, 0.2116, 0.7385], ["Si", 0.1715, 0.6676, 0.9504], ["O", 0.7549, 0.8091, 0.6849], ["Ga", 0.5483, 0.7184, 0.6751], ["Ga", 0.2278, 0.9314, 0.7777], ["O", 0.835, 0.6779, 0.6319], ["Ga", 0.9818, 0.0436, 0.7181], ["Si", 0.7081, 0.4235, 0.7909], ["O", 0.2872, 0.7071, 0.8653], ["O", 0.8498, 0.3123, 0.9199], ["Si", 0.4051, 0.7716, 0.7779], ["O", 0.1664, 0.8085, 0.9642], ["O", 0.3357, 0.1944, 0.9625], ["O", 0.6597, 0.8261, 0.9623], ["O", 0.5197, 0.1022, 0.8334], ["O", 0.4763, 0.4802, 0.9631], ["O", 0.8036, 0.162, 0.8421], ["N", 0.1738, 0.3289, 0.6356], ["Ga", 0.1027, 0.3732, 0.7364], ["O", 0.3551, 0.5545, 0.6728], ["O", 0.4847, 0.0083, 0.631], ["Si", 0.2855, 0.2456, 0.7565], ["O", 0.3486, 0.3108, 0.6794], ["O", 0.735, 0.3415, 0.8169], ["O", 0.9445, 0.1179, 0.9167], ["O", 0.5038, 0.8694, 0.7497], ["O", 0.3175, 0.6886, 0.6326], ["O", 0.8418, 0.1621, 0.9652], ["Si", 0.4739, 0.3833, 0.704], ["Si", 0.7393, 0.3735, 0.9272], ["N", 0.8613, 0.8136, 0.91], ["O", 0.3314, 0.3495, 0.9141], ["O", 0.3251, 0.6788, 0.9636], ["O", 0.1715, 0.6594, 0.9163], ["O", 0.7008, 0.1146, 0.7892], ["O", 0.2546, 0.7751, 0.7789], ["O", 0.8427, 0.1678, 0.6329], ["O", 0.0346, 0.9129, 0.7036], ["O", 0.0942, 0.2269, 0.8578], ["O", 0.7409, 0.6568, 0.743], ["Ga", 0.8307, 0.8137, 0.9494], ["O", 0.9887, 0.6888, 0.7335], ["Si", 0.9228, 0.1084, 0.8459], ["Si", 0.9558, 0.9912, 0.8985], ["Si", 0.8309, 0.1594, 0.9304], ["O", 0.3655, 0.018, 0.6803], ["O", 0.6722, 0.3549, 0.6323], ["O", 0.4737, 0.4837, 0.6324], ["Si", 0.6856, 0.17, 0.8212], ["Ga", 0.8336, 0.8407, 0.6484], ["O", 0.6328, 0.3232, 0.7623], ["Ga", 0.9995, 0.1881, 0.653], ["N", 0.7737, 0.7569, 0.7918], ["O", 0.5803, 0.2582, 0.913], ["O", 0.025, 0.8745, 0.7698], ["O", 0.034, 0.5231, 0.9649]]}, "structure_after_r2scan": {"lattice_angstrom": [[9.228, 5.328, 0.0], [-9.228, 5.328, 0.0], [0.0, 0.0, 45.898]], "sites_fractional": [["Si", 1.0, 0.5019, 0.5976], ["Si", 0.1706, 0.8381, 0.5971], ["Si", 0.9981, 0.0014, 0.5964], ["Si", 0.1669, 0.3344, 0.5981], ["Si", 0.3274, 0.6694, 0.5979], ["Si", 0.3332, 0.1638, 0.5962], ["Si", 0.4936, 0.4954, 0.597], ["Si", 0.6584, 0.8284, 0.5975], ["Si", 0.4992, 0.0019, 0.5961], ["Si", 0.6648, 0.3345, 0.5974], ["Si", 0.8323, 0.6676, 0.5952], ["Si", 0.8327, 0.1674, 0.5982], ["C", 0.1634, 0.6684, 0.5834], ["C", 0.3334, 0.0004, 0.5816], ["C", 0.1657, 0.1666, 0.5839], ["C", 0.331, 0.5022, 0.584], ["C", 0.4975, 0.8331, 0.5839], ["C", 0.4978, 0.3324, 0.5833], ["C", 0.6625, 0.6639, 0.5839], ["C", 0.8286, 0.997, 0.5841], ["C", 0.6674, 0.1684, 0.584], ["C", 0.8326, 0.501, 0.5833], ["C", 0.0004, 0.8355, 0.584], ["C", 0.0002, 0.3343, 0.5843], ["Si", 0.1661, 0.6669, 0.5424], ["Si", 0.3333, 0.9999, 0.5415], ["Si", 0.1664, 0.1665, 0.5423], ["Si", 0.3324, 0.5003, 0.5426], ["Si", 0.4996, 0.8331, 0.5424], ["Si", 0.4996, 0.3329, 0.5422], ["Si", 0.6654, 0.6658, 0.5422], ["Si", 0.832, 0.9993, 0.5425], ["Si", 0.667, 0.1672, 0.5425], ["Si", 0.8333, 0.5, 0.5421], ["Si", 0.0006, 0.8339, 0.5422], ["Si", 0.0003, 0.3337, 0.5427], ["C", 0.1667, 0.5, 0.5286], ["C", 0.3333, 0.8333, 0.5286], ["C", 0.1667, 1.0, 0.5286], ["C", 0.3333, 0.3333, 0.5286], ["C", 0.5, 0.6667, 0.5286], ["C", 0.5, 0.1667, 0.5286], ["C", 0.6667, 0.5, 0.5286], ["C", 0.8333, 0.8333, 0.5286], ["C", 0.6667, 1.0, 0.5286], ["C", 0.8333, 0.3333, 0.5286], ["C", 0.0, 0.6667, 0.5286], ["C", 0.0, 0.1667, 0.5286], ["Si", 0.1667, 0.5, 0.4874], ["Si", 0.3333, 0.8333, 0.4874], ["Si", 0.1667, 1.0, 0.4874], ["Si", 0.3333, 0.3333, 0.4874], ["Si", 0.5, 0.6667, 0.4874], ["Si", 0.5, 0.1667, 0.4874], ["Si", 0.6667, 0.5, 0.4874], ["Si", 0.8333, 0.8333, 0.4874], ["Si", 0.6667, 1.0, 0.4874], ["Si", 0.8333, 0.3333, 0.4874], ["Si", 0.0, 0.6667, 0.4874], ["Si", 0.0, 0.1667, 0.4874], ["C", 0.1667, 0.6667, 0.4736], ["C", 0.3333, 0.0, 0.4736], ["C", 0.1667, 0.1667, 0.4736], ["C", 0.3333, 0.5, 0.4736], ["C", 0.5, 0.8333, 0.4736], ["C", 0.5, 0.3333, 0.4736], ["C", 0.6667, 0.6667, 0.4736], ["C", 0.8333, 0.0, 0.4736], ["C", 0.6667, 0.1667, 0.4736], ["C", 0.8333, 0.5, 0.4736], ["C", 0.0, 0.8333, 0.4736], ["C", 0.0, 0.3333, 0.4736], ["Si", 0.1667, 0.6667, 0.4325], ["Si", 0.3333, 0.0, 0.4325], ["Si", 0.1667, 0.1667, 0.4325], ["Si", 0.3333, 0.5, 0.4325], ["Si", 0.5, 0.8333, 0.4325], ["Si", 0.5, 0.3333, 0.4325], ["Si", 0.6667, 0.6667, 0.4325], ["Si", 0.8333, 0.0, 0.4325], ["Si", 0.6667, 0.1667, 0.4325], ["Si", 0.8333, 0.5, 0.4325], ["Si", 0.0, 0.8333, 0.4325], ["Si", 0.0, 0.3333, 0.4325], ["C", 1.0, 0.5, 0.4189], ["C", 0.1667, 0.8333, 0.4189], ["C", 0.0, 0.0, 0.4189], ["C", 0.1667, 0.3333, 0.4189], ["C", 0.3333, 0.6667, 0.4189], ["C", 0.3333, 0.1667, 0.4189], ["C", 0.5, 0.5, 0.4189], ["C", 0.6667, 0.8333, 0.4189], ["C", 0.5, 1.0, 0.4189], ["C", 0.6667, 0.3333, 0.4189], ["C", 0.8333, 0.6667, 0.4189], ["C", 0.8333, 0.1667, 0.4189], ["Si", 1.0, 0.5, 0.3776], ["Si", 0.1667, 0.8333, 0.3776], ["Si", 0.0, 0.0, 0.3776], ["Si", 0.1667, 0.3333, 0.3776], ["Si", 0.3333, 0.6667, 0.3776], ["Si", 0.3333, 0.1667, 0.3776], ["Si", 0.5, 0.5, 0.3776], ["Si", 0.6667, 0.8333, 0.3776], ["Si", 0.5, 1.0, 0.3776], ["Si", 0.6667, 0.3333, 0.3776], ["Si", 0.8333, 0.6667, 0.3776], ["Si", 0.8333, 0.1667, 0.3776], ["C", 0.1667, 0.6667, 0.3639], ["C", 0.3333, 0.0, 0.3639], ["C", 0.1667, 0.1667, 0.3639], ["C", 0.3333, 0.5, 0.3639], ["C", 0.5, 0.8333, 0.3639], ["C", 0.5, 0.3333, 0.3639], ["C", 0.6667, 0.6667, 0.3639], ["C", 0.8333, 0.0, 0.3639], ["C", 0.6667, 0.1667, 0.3639], ["C", 0.8333, 0.5, 0.3639], ["C", 0.0, 0.8333, 0.3639], ["C", 0.0, 0.3333, 0.3639], ["H", 0.1667, 0.6667, 0.3406], ["H", 0.3333, 0.0, 0.3406], ["H", 0.1667, 0.1667, 0.3406], ["H", 0.3333, 0.5, 0.3406], ["H", 0.5, 0.8333, 0.3406], ["H", 0.5, 0.3333, 0.3406], ["H", 0.6667, 0.6667, 0.3406], ["H", 0.8333, 0.0, 0.3406], ["H", 0.6667, 0.1667, 0.3406], ["H", 0.8333, 0.5, 0.3406], ["H", 0.0, 0.8333, 0.3406], ["H", 0.0, 0.3333, 0.3406], ["Si", 0.0055, 0.5015, 0.0008], ["Si", 0.1662, 0.8296, 0.0001], ["Si", 0.9983, 0.9951, 0.0001], ["Si", 0.1687, 0.3319, 0.9997], ["Si", 0.3344, 0.6672, 0.0008], ["Si", 0.334, 0.1685, 0.999], ["Si", 0.4994, 0.4976, 0.9993], ["Si", 0.6642, 0.8317, 0.9996], ["Si", 0.5009, 0.003, 0.9989], ["Si", 0.6754, 0.3366, 0.9982], ["Si", 0.8338, 0.6626, 0.0013], ["Si", 0.8352, 0.1637, 0.0005], ["C", 0.1696, 0.6669, 0.0151], ["C", 0.3328, 0.0009, 0.0123], ["C", 0.1661, 0.1646, 0.0133], ["C", 0.3345, 0.5002, 0.0136], ["C", 0.5008, 0.8351, 0.0129], ["C", 0.5047, 0.3332, 0.0125], ["C", 0.6649, 0.6651, 0.0133], ["C", 0.8317, 0.9965, 0.0139], ["C", 0.669, 0.1677, 0.0128], ["C", 0.8372, 0.4986, 0.014], ["C", 0.0014, 0.8308, 0.0142], ["C", 0.0021, 0.3322, 0.0131], ["Si", 0.167, 0.6667, 0.0553], ["Si", 0.3329, 0.0004, 0.0542], ["Si", 0.1664, 0.166, 0.0545], ["Si", 0.3334, 0.5, 0.0547], ["Si", 0.5004, 0.8338, 0.0545], ["Si", 0.5013, 0.3332, 0.0541], ["Si", 0.6657, 0.6663, 0.0546], ["Si", 0.8326, 0.9989, 0.0548], ["Si", 0.6668, 0.1671, 0.0543], ["Si", 0.8339, 0.4994, 0.0548], ["Si", 0.0007, 0.833, 0.0549], ["Si", 0.0006, 0.3332, 0.0546], ["C", 0.1667, 0.5, 0.0685], ["C", 0.3333, 0.8333, 0.0685], ["C", 0.1667, 1.0, 0.0685], ["C", 0.3333, 0.3333, 0.0685], ["C", 0.5, 0.6667, 0.0685], ["C", 0.5, 0.1667, 0.0685], ["C", 0.6667, 0.5, 0.0685], ["C", 0.8333, 0.8333, 0.0685], ["C", 0.6667, 1.0, 0.0685], ["C", 0.8333, 0.3333, 0.0685], ["C", 0.0, 0.6667, 0.0685], ["C", 0.0, 0.1667, 0.0685], ["Si", 0.1667, 0.5, 0.1097], ["Si", 0.3333, 0.8333, 0.1097], ["Si", 0.1667, 1.0, 0.1097], ["Si", 0.3333, 0.3333, 0.1097], ["Si", 0.5, 0.6667, 0.1097], ["Si", 0.5, 0.1667, 0.1097], ["Si", 0.6667, 0.5, 0.1097], ["Si", 0.8333, 0.8333, 0.1097], ["Si", 0.6667, 1.0, 0.1097], ["Si", 0.8333, 0.3333, 0.1097], ["Si", 0.0, 0.6667, 0.1097], ["Si", 0.0, 0.1667, 0.1097], ["C", 0.1667, 0.6667, 0.1235], ["C", 0.3333, 0.0, 0.1235], ["C", 0.1667, 0.1667, 0.1235], ["C", 0.3333, 0.5, 0.1235], ["C", 0.5, 0.8333, 0.1235], ["C", 0.5, 0.3333, 0.1235], ["C", 0.6667, 0.6667, 0.1235], ["C", 0.8333, 0.0, 0.1235], ["C", 0.6667, 0.1667, 0.1235], ["C", 0.8333, 0.5, 0.1235], ["C", 0.0, 0.8333, 0.1235], ["C", 0.0, 0.3333, 0.1235], ["Si", 0.1667, 0.6667, 0.1646], ["Si", 0.3333, 0.0, 0.1646], ["Si", 0.1667, 0.1667, 0.1646], ["Si", 0.3333, 0.5, 0.1646], ["Si", 0.5, 0.8333, 0.1646], ["Si", 0.5, 0.3333, 0.1646], ["Si", 0.6667, 0.6667, 0.1646], ["Si", 0.8333, 0.0, 0.1646], ["Si", 0.6667, 0.1667, 0.1646], ["Si", 0.8333, 0.5, 0.1646], ["Si", 0.0, 0.8333, 0.1646], ["Si", 0.0, 0.3333, 0.1646], ["C", 1.0, 0.5, 0.1782], ["C", 0.1667, 0.8333, 0.1782], ["C", 0.0, 0.0, 0.1782], ["C", 0.1667, 0.3333, 0.1782], ["C", 0.3333, 0.6667, 0.1782], ["C", 0.3333, 0.1667, 0.1782], ["C", 0.5, 0.5, 0.1782], ["C", 0.6667, 0.8333, 0.1782], ["C", 0.5, 1.0, 0.1782], ["C", 0.6667, 0.3333, 0.1782], ["C", 0.8333, 0.6667, 0.1782], ["C", 0.8333, 0.1667, 0.1782], ["Si", 1.0, 0.5, 0.2194], ["Si", 0.1667, 0.8333, 0.2194], ["Si", 0.0, 0.0, 0.2194], ["Si", 0.1667, 0.3333, 0.2194], ["Si", 0.3333, 0.6667, 0.2194], ["Si", 0.3333, 0.1667, 0.2194], ["Si", 0.5, 0.5, 0.2194], ["Si", 0.6667, 0.8333, 0.2194], ["Si", 0.5, 1.0, 0.2194], ["Si", 0.6667, 0.3333, 0.2194], ["Si", 0.8333, 0.6667, 0.2194], ["Si", 0.8333, 0.1667, 0.2194], ["C", 0.1667, 0.6667, 0.2332], ["C", 0.3333, 0.0, 0.2332], ["C", 0.1667, 0.1667, 0.2332], ["C", 0.3333, 0.5, 0.2332], ["C", 0.5, 0.8333, 0.2332], ["C", 0.5, 0.3333, 0.2332], ["C", 0.6667, 0.6667, 0.2332], ["C", 0.8333, 0.0, 0.2332], ["C", 0.6667, 0.1667, 0.2332], ["C", 0.8333, 0.5, 0.2332], ["C", 0.0, 0.8333, 0.2332], ["C", 0.0, 0.3333, 0.2332], ["H", 0.1667, 0.6667, 0.2565], ["H", 0.3333, 0.0, 0.2565], ["H", 0.1667, 0.1667, 0.2565], ["H", 0.3333, 0.5, 0.2565], ["H", 0.5, 0.8333, 0.2565], ["H", 0.5, 0.3333, 0.2565], ["H", 0.6667, 0.6667, 0.2565], ["H", 0.8333, 0.0, 0.2565], ["H", 0.6667, 0.1667, 0.2565], ["H", 0.8333, 0.5, 0.2565], ["H", 0.0, 0.8333, 0.2565], ["H", 0.0, 0.3333, 0.2565], ["Ga", 0.6856, 0.0142, 0.7553], ["Si", 0.898, 0.6721, 0.8931], ["O", 0.1212, 0.4114, 0.7747], ["N", 0.4067, 0.5926, 0.7705], ["Ga", 0.2398, 0.2199, 0.8858], ["Ga", 0.4394, 0.9462, 0.71], ["O", 0.5894, 0.7406, 0.9015], ["O", 0.5007, 0.0042, 0.9639], ["O", 0.6553, 0.8096, 0.6344], ["O", 0.4508, 0.805, 0.688], ["Si", 0.3327, 0.3352, 0.9494], ["O", 0.6145, 0.0978, 0.726], ["O", 0.8237, 0.6538, 0.9665], ["O", 0.6034, 0.4744, 0.8007], ["O", 0.8663, 0.5467, 0.7819], ["O", 0.2524, 0.003, 0.8158], ["O", 0.1959, 0.868, 0.6327], ["O", 0.6726, 0.0296, 0.9204], ["O", 0.982, 0.9748, 0.9652], ["Si", 0.2733, 0.4576, 0.7918], ["O", 0.2691, 0.8867, 0.7304], ["O", 0.2953, 0.5009, 0.8249], ["O", 0.9608, 0.1357, 0.6903], ["O", 0.845, 0.986, 0.7484], ["Ga", 0.1885, 0.155, 0.8242], ["Si", 0.1192, 0.8113, 0.7132], ["O", 0.285, 0.302, 0.7892], ["Si", 0.6687, 0.2711, 0.7304], ["Si", 0.3635, 0.0497, 0.8448], ["Si", 0.7154, 0.7706, 0.878], ["Ga", 0.765, 0.6476, 0.7036], ["O", 0.3393, 0.1945, 0.8519], ["O", 0.4886, 0.8132, 0.8089], ["Ga", 0.2658, 0.6664, 0.6707], ["O", 0.3083, 0.9431, 0.8714], ["Ga", 0.5438, 0.8305, 0.9294], ["O", 0.5991, 0.7118, 0.8472], ["Ga", 0.715, 0.6432, 0.8292], ["O", 0.7023, 0.3497, 0.9627], ["N", 0.9959, 0.079, 0.8124], ["O", 0.4067, 0.3608, 0.7368], ["N", 0.8544, 0.9513, 0.8685], ["O", 0.8194, 0.5252, 0.9132], ["Si", 0.2416, 0.7755, 0.8892], ["Si", 0.3316, 0.4063, 0.6544], ["O", 0.1301, 0.0365, 0.8973], ["N", 0.7786, 0.6526, 0.866], ["O", 0.5692, 0.5441, 0.6954], ["O", 0.1905, 0.3332, 0.964], ["Ga", 0.5916, 0.6174, 0.7746], ["O", 0.4017, 0.8763, 0.913], ["O", 0.841, 0.3472, 0.7268], ["O", 0.9868, 0.9999, 0.6337], ["O", 0.1296, 0.7069, 0.6874], ["O", 0.3385, 0.1479, 0.6318], ["Ga", 0.8315, 0.5022, 0.6477], ["Ga", 0.9735, 0.5194, 0.7105], ["O", 0.5793, 0.3073, 0.7062], ["Ga", 0.5115, 0.0662, 0.9261], ["O", 0.3052, 0.0972, 0.7607], ["O", 0.8424, 0.5466, 0.6862], ["O", 0.1165, 0.4722, 0.7075], ["Ga", 0.4143, 0.6875, 0.841], ["Si", 0.8875, 0.692, 0.7662], ["Si", 0.346, 0.0097, 0.6461], ["O", 0.994, 0.5103, 0.6334], ["O", 0.0638, 0.7354, 0.8829], ["Ga", 0.9025, 0.9392, 0.7863], ["O", 0.1327, 0.1978, 0.7395], ["Si", 0.1723, 0.6636, 0.9511], ["O", 0.7548, 0.7988, 0.6849], ["Ga", 0.5484, 0.7112, 0.6748], ["Ga", 0.2307, 0.9168, 0.7785], ["O", 0.8358, 0.6744, 0.6324], ["Ga", 0.9829, 0.0322, 0.718], ["Si", 0.7088, 0.4091, 0.7908], ["O", 0.2933, 0.6959, 0.8659], ["O", 0.8522, 0.3051, 0.9204], ["Si", 0.4101, 0.7591, 0.778], ["O", 0.1662, 0.8044, 0.9645], ["O", 0.3354, 0.1921, 0.963], ["O", 0.6605, 0.8212, 0.9624], ["O", 0.5251, 0.0884, 0.8339], ["O", 0.4756, 0.4776, 0.9635], ["O", 0.8096, 0.1514, 0.8417], ["N", 0.1734, 0.3256, 0.6361], ["Ga", 0.1058, 0.3621, 0.7374], ["O", 0.355, 0.5488, 0.6734], ["O", 0.4842, 0.0059, 0.6314], ["Si", 0.2853, 0.2311, 0.757], ["O", 0.3458, 0.3049, 0.6798], ["O", 0.736, 0.3273, 0.8166], ["O", 0.9475, 0.11, 0.9171], ["O", 0.5081, 0.8561, 0.75], ["O", 0.3193, 0.6838, 0.6326], ["O", 0.8437, 0.1572, 0.9655], ["Si", 0.4717, 0.3735, 0.7043], ["Si", 0.7409, 0.3655, 0.9277], ["N", 0.8682, 0.8061, 0.9105], ["O", 0.3332, 0.3436, 0.9145], ["O", 0.3243, 0.6746, 0.9645], ["O", 0.1746, 0.6531, 0.917], ["O", 0.7049, 0.1007, 0.7891], ["O", 0.2592, 0.7621, 0.7794], ["O", 0.8425, 0.1659, 0.6335], ["O", 0.0346, 0.899, 0.7052], ["O", 0.0995, 0.2139, 0.8575], ["O", 0.7465, 0.6446, 0.7428], ["Ga", 0.8319, 0.8087, 0.9497], ["O", 0.995, 0.6754, 0.7345], ["Si", 0.9275, 0.0961, 0.8456], ["Si", 0.9615, 0.9839, 0.8992], ["Si", 0.835, 0.153, 0.9308], ["O", 0.3619, 0.0111, 0.6805], ["O", 0.6722, 0.3516, 0.6328], ["O", 0.474, 0.4796, 0.6329], ["Si", 0.6898, 0.157, 0.821], ["Ga", 0.8329, 0.836, 0.6483], ["O", 0.6318, 0.3085, 0.7622], ["Ga", 0.9991, 0.182, 0.6528], ["N", 0.7764, 0.7414, 0.7918], ["O", 0.5827, 0.2488, 0.9133], ["O", 0.0284, 0.8582, 0.7712], ["O", 0.0338, 0.5199, 0.9653]]}, "definitions": "The barrier for holes is the channel's valence edge less the insulator's, and that for electrons is the insulator's conduction edge less the channel's. By our own rule, the glass's valence edge passes over one filled level for every 20 anions, which in oxides usually puts it 0.2 to 0.7 eV under the highest, and with nitrogen can put it further. Its conduction edge passes over up to as many empty levels that are spread over fewer than ten atoms.", "run_times": ["r²SCAN and HSE06 on the channel's crystal (8 atoms): 8 s on 16 vCPUs (Intel Xeon).", "melt, quench and vibrations of the glass with PET-MAD, 6 runs (123 atoms): 1,172 to 3,433 s each on 4 vCPUs (AMD EPYC, Intel Xeon).", "r²SCAN relaxation of the glass in the DFT code, 6 runs (123 atoms): 211 to 495 s each on 16 vCPUs (AMD EPYC, Intel Xeon).", "levels of the glass in the DFT code, once with HSE06 and twice with dielectric-dependent PBE0, 6 runs (123 atoms): 395 to 811 s each on 16 vCPUs (AMD EPYC, Intel Xeon).", "melt and quench of the insulator on the channel with PET-MAD, 10 runs (292 atoms): 1,325 to 2,921 s each on 16 vCPUs (AMD EPYC).", "r²SCAN relaxation of the stack in the DFT code, 10 runs (388 atoms): 218 to 631 s each on 16 vCPUs (Intel Xeon)."]}